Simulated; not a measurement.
{"formula": "PbO", "space_group": "Cmcm", "property": "band gap", "method": {"name": "HSE06, without phonons or spin–orbit coupling, but for the values that name the coupling", "program": "dft", "known_error": "In our tests on 150 semiconductors to which it gave 1 to 4 eV, HSE06 missed the measured gap by 0.3 eV on average, and was up to about 1 eV too narrow in ionic ones."}, "notes": ["HSE06's band edges were sought on its k-mesh, at points where the ground state's bands lie at or near their edges, and where its own levels pointed to a narrower gap. So a place that symmetry doesn't fix is usually taken from those bands, and is only rough.", "The change that spin–orbit coupling makes to the gap is from HSE06 made self-consistent with it.", "In our tests on 16 gaps under 4 eV, HSE06 with the coupling was 0.2 eV narrower than measured on average, and it can be 1 eV narrower in an ionic crystal.", "Coordinates of k are in the reciprocal axes of the conventional cell."], "caution": "The crystal's structure or ground state is in some doubt; see the notes after the results.", "structure": {"cell": {"a": 3.471, "b": 12.591, "c": 3.497}, "sites": [["Pb", "4c", 0, 0.14, 0.25], ["O", "4c", 0, 0.3162, 0.25]], "relaxed_in": "r²SCAN+rVV10", "starting_structure": "a calculated one from the Open Quantum Materials Database"}, "values": {"band_gap_eV": 2.12, "gap_type": "indirect", "valence_top_at": "near k = (0.44, 0.9, 0)", "conduction_bottom_at": "near k = (0.43, 0, 0)", "least_direct_gap_eV": 2.32, "least_direct_gap_at": "near k = (0.47, 0.01, 0)", "band_gap_with_spin_orbit_eV": 2.01, "least_direct_gap_with_spin_orbit_eV": 2.24}, "measured": ["Measured on PbO (phase not stated): band gap 2.76 eV.", "Measured on PbO (phase not stated): band gap 2.8 eV.", "Measured on PbO (P4/nmm): band gap 1.94 eV (an indirect gap, at 300 K, by optical absorption, on a single crystal).", "Measured on PbO (P4/nmm): smallest direct gap 2.84 eV (300 K, optical absorption)."], "ground_state": {"method": "r²SCAN+rVV10", "program": "dft", "energy_above_hull_meV_per_atom": 53, "band_gap_eV": 1.65, "band_gap_with_spin_orbit_eV": 1.53, "magnetic_order": "none"}, "notes_on_the_results": {"notes": ["At their nearest, the two edges' k-points lie 0.24 Å⁻¹ apart.", "The remaining notes are on the crystal's structure and ground state.", "The crystal lies 53 meV per atom above another structure of this formula, a measured one (COD 9012701) in space group P4/nmm."]}, "run_times": {"this_property": ["HSE06 single point with band energies, 2 runs (4 atoms): 7 s (189 k-points, bands at 8 k-points) and 7 s (60 k-points, bands at 4 k-points) on 16 vCPUs (AMD EPYC).", "HSE06+SOC single point with band energies (4 atoms, 60 k-points, bands at 4 k-points): 17 s on 16 vCPUs (AMD EPYC).", "Together these used 8.3 vCPU-minutes."]}}